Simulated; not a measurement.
{"formula": "Ag2CuVTe4", "space_group": "P-42m", "property": "surface energy and band edges", "of": {"face": "(0 0 1)", "terminations": ["2 Te, with Ag2V at 1.55 Å beneath it as cut", "Cu, with 2 Te at 1.40 Å beneath it as cut"]}, "method": {"name": "r²SCAN+rVV10 on a slab", "program": "dft"}, "notes": ["The cut breaks 5.1 Cu–Te (2.52 Å) bonds per nm², besides 2.5 Cu–V (2.96 Å) contacts, for the two new faces together.", "The slab's two sides differ, so its energy and stress are their means, and any pair of numbers is in the order of the terminations.", "The slab is bare and stoichiometric. A learned potential (PET-OMat) chose its cut.", "The values leave out spin–orbit coupling.", "The remaining notes are on the crystal's structure and ground state.", "r²SCAN+rVV10 puts Cu's and Ag's filled d levels too high, so such a compound's gap is typically 0.6 to 1.1 eV too narrow, and can close."], "caution": "Some of these results are doubtful; see the notes after them.", "structure": {"cell": {"a": 6.275, "c": 5.911}, "sites": [["Ag", "2e", 0.5, 0, 0], ["Cu", "1b", 0.5, 0.5, 0.5], ["V", "1d", 0.5, 0.5, 0], ["Te", "4n", 0.2643, 0.2643, 0.2625]], "relaxed_in": "r²SCAN+rVV10", "starting_structure": "a calculated one, made by putting other elements into a structure from the Materials Project or the Crystallography Open Database and relaxing it with the learned potential PET-OMat", "slab": {"atoms": 32, "thickness_A": 23.6, "surface_cell": {"a": 6.28, "b": 6.28, "gamma": 90.0}}}, "values": {"mean_surface_energy_J_per_m2": null, "ionisation_energy_eV": null, "electron_affinity_eV": null}, "ground_state": {"method": "r²SCAN+rVV10", "program": "dft", "energy_above_hull_meV_per_atom": 63, "magnetic_order": "none"}, "notes_on_the_results": {"notes": ["As cut, the slab has an electric field inside, from a polar cut or from charge that passes between its sides, and it wasn't relaxed. Another termination of this face needn't have one. Such a field tilts a slab's levels, and makes its energy depend on its thickness. So its figures are unreliable, and none is given as a value.", "The remaining notes are on the crystal's structure and ground state.", "The crystal's relaxation began in space group Cmm2 with 8 atoms in the primitive cell, and ended within 0.03 Å of the higher symmetry of space group P-42m."], "on_the_method": {"known_error": "None applies, since it gives no value."}}, "run_times": {"this_property": ["The learned potential PET-OMat, first guess at the structure, which DFT may not use (8 atoms): 13 s on 4 vCPUs (AMD EPYC).", "The learned potential PET-OMat, screening and relaxations of candidate slabs, 3 runs (at most 128 atoms): from 65 s (1 face) to 3.4 min (12 faces) on 16 vCPUs, summing to 5.7 min.", "r²SCAN+rVV10 single point, 21 runs: from 17 s (24 atoms, 9 k-points, cell with vacuum) to 3.1 min (24 atoms, 90 k-points, cell with vacuum) on 16 vCPUs, summing to 30 min.", "r²SCAN+rVV10 single point, 4 runs: from 11 s (8 atoms, 150 k-points) to 56 s (32 atoms, 4 k-points, cell with vacuum) on 4 vCPUs, summing to 96 s.", "r²SCAN+rVV10 relaxation in a fixed cell, 7 runs (cell with vacuum): from 30 s (24 atoms, 9 k-points, 6 steps) to 4.8 min (40 atoms, 25 k-points, 5 steps) on 16 vCPUs, summing to 12 min.", "r²SCAN+rVV10 single point with band energies, 3 runs (cell with vacuum): from 1.8 min (64 atoms, 16 k-points, bands at 16 k-points) to 4.1 min (40 atoms, 49 k-points, bands at 13 k-points) on 16 vCPUs, summing to 8.9 min.", "r²SCAN+rVV10 single point with band energies, 2 runs (8 atoms, bands at 1 k-point): 9 s (90 k-points) and 9 s (108 k-points) on 4 vCPUs (AMD EPYC).", "HSE06 single point with band energies (8 atoms, 90 k-points, bands at 6 k-points): 45 s on 16 vCPUs (Intel Xeon).", "HSE06 single point, 3 runs (cell with vacuum): from 1.8 min (32 atoms, 4 k-points) to 3.8 min (48 atoms, 4 k-points) on 16 vCPUs (Intel Xeon), summing to 9.3 min.", "Together these used 18 vCPU-hours.", "These runs were for 6 cuts of its faces together."]}}